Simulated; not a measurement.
{"formula": "Sr2Ag3Sn", "space_group": "Cm", "property": "relaxed structure and formation energy", "method": {"name": "r²SCAN", "program": "dft", "known_error": "On alloys and other crystals with few anions or none in our tests, it missed measured formation enthalpies by 0.05 eV per atom and volumes by 1.5% on average. Its competing phases and elements may have used any of our builds. Put on one zero, their energies agreed within 0.13 meV per atom in nine of ten, but about one magnetic run in fifty ended in another state."}, "notes": ["A learned potential took the relaxation's first steps, and DFT finished it. No distortion of lower symmetry was looked for, except any that an order of spins or orbitals brings, so the crystal may be unstable against one.", "The values with spin–orbit coupling rest on a further run, with no atom moved. All the others leave it out.", "The hull is built from a list of measured and predicted phases of these elements, in the same method. Most of those were relaxed by a learned potential and then loosely by DFT, which in a few left the potential's cell as it was.", "In our tests the cohesive energies of 22 transition metals missed by 0.4 eV per atom on average, and a compound carries its elements' errors in proportion.", "The states at the Fermi level are averaged over about 0.1 eV.", "A label such as Sr1 counts that element's sites, in the structure's order.", "The formation energy is relative to fcc Sr (ferromagnetic in r²SCAN, unlike the real metal; the moments lower that metal by about 8 meV per Sr atom), fcc Ag and grey Sn.", "Our list of phases has no other structure of this formula, so none was compared.", "r²SCAN puts grey tin, the reference for Sn, about 0.1 eV per atom too far below white tin, the metal (against the real difference in Mehl et al., arXiv:2010.07168). So a metal's formation energy can be about 0.1 eV too high for each Sn atom, as our fit to measured intermetallics also finds, with a wide scatter. That changes its energy above the hull only where elemental Sn is a competing phase."], "values": {"formation_energy_eV_per_atom": -0.401, "energy_above_hull_meV_per_atom": 31, "cohesive_energy_eV_per_atom": 2.98, "band_gap_eV": 0.0, "states_at_fermi_level_per_eV_per_atom": 0.45, "unenhanced_sommerfeld_coefficient_mJ_per_K2_per_mol_of_atoms": 1.05, "density_g_per_cm3": 6.43, "volume_Å3_per_atom": 26.59, "magnetic_order": "none", "formation_energy_with_spin_orbit_eV_per_atom": -0.402, "band_gap_with_spin_orbit_eV": 0.0, "states_at_fermi_level_with_spin_orbit_per_eV_per_atom": 0.44, "dimensions_of_bonding": 3, "is_polar": true, "nearest_neighbours_Å": {"Ag–Sn": 2.8, "Ag–Ag": 2.83, "Sr–Ag": 3.29}, "neighbours": {"Sr1": "9 Ag at 3.29 to 3.60 Å, 3 Sn at 3.42 Å and 4 Sr (1 at 4.01, 1 at 4.09 and 2 at 4.12 Å)", "Sr2": "9 Ag at 3.34 to 3.64 Å, 3 Sn (1 at 3.43 and 2 at 3.58 Å) and 4 Sr (1 at 4.01, 1 at 4.09 and 2 at 4.12 Å)", "Ag1": "3 Ag (2 at 2.83 and 1 at 3.11 Å), 1 Sn at 2.87 Å and 6 Sr at 3.38 to 3.53 Å", "Ag2": "2 Sn at 2.80 Å, 2 Ag at 2.87 and 3.11 Å and 6 Sr at 3.34 to 3.60 Å", "Ag3": "3 Ag (2 at 2.83 and 1 at 2.87 Å), 1 Sn at 2.98 Å and 6 Sr at 3.29 to 3.64 Å", "Sn": "4 Ag (2 at 2.80, 1 at 2.87 and 1 at 2.98 Å) and 6 Sr (3 at 3.42, 1 at 3.43 and 2 at 3.58 Å)"}, "lowest_mixture_of_other_formulas": [{"formula": "SrAg2", "space_group": "Imma", "share_of_atoms": 0.5, "formation_energy_eV_per_atom": -0.287, "structure_is_from": "the Materials Project"}, {"formula": "SrAgSn", "space_group": "Imm2", "share_of_atoms": 0.5, "formation_energy_eV_per_atom": -0.578, "structure_is_by_analogy": true}], "energy_above_that_mixture_meV_per_atom": 31}, "structure": {"cell": {"a": 11.252, "b": 4.892, "c": 7.937, "beta": 133.08}, "sites": [["Sr", "2a", 0, 0, 0], ["Sr", "2a", 0.0974, 0, 0.5992], ["Ag", "2a", 0.3809, 0, 0.1815], ["Ag", "2a", 0.3846, 0, 0.5771], ["Ag", "2a", 0.708, 0, 0.0259], ["Sn", "2a", 0.7179, 0, 0.4107]], "relaxed_in": "r²SCAN", "before_relaxation": {"source": "a calculated one from the Alexandria database", "space_group": "Cm", "cell": {"a": 11.314, "b": 4.946, "c": 7.936, "beta": 132.72}, "sites": [["Sr", "2a", 0, 0, 0], ["Sr", "2a", 0.0977, 0, 0.5999], ["Ag", "2a", 0.3828, 0, 0.1835], ["Ag", "2a", 0.3837, 0, 0.576], ["Ag", "2a", 0.7079, 0, 0.0231], ["Sn", "2a", 0.7179, 0, 0.4099]]}}, "notes_on_the_results": {"notes": ["The relaxed crystal is itself among the listed phases, one from Alexandria.", "No lower state came from starting with parallel spins."]}, "run_times": {"relaxation_and_ground_state": ["The learned potential PET-MAD, first guess at the structure, which DFT may not use (6 atoms): 12 s on 4 vCPUs (Intel Xeon).", "r²SCAN single point, 5 runs (6 atoms): from 13 s (240 k-points, light settings) to 36 s (576 k-points) on 4 vCPUs, summing to 2.1 min.", "r²SCAN relaxation (6 atoms, 256 k-points, 5 steps): 13 s on 16 vCPUs (AMD EPYC).", "r²SCAN single point with band energies (6 atoms, 288 k-points, bands at 368 k-points): 21 s on 16 vCPUs (AMD EPYC).", "r²SCAN single point with density of states (6 atoms, 135 k-points, 1,080-point k-mesh for the density of states): 9 s on 16 vCPUs (AMD EPYC).", "r²SCAN+SOC single point with density of states (6 atoms, 135 k-points, 1,080-point k-mesh for the density of states): 35 s on 16 vCPUs (AMD EPYC).", "Together these used 30 vCPU-minutes."]}}